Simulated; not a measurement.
{"formula": "CaAlAsO", "space_group": "P6_3mc", "property": "elastic stiffness", "method": {"name": "r²SCAN, from the stresses under strains of about 1% with the atoms relaxed, at 0 K", "program": "dft", "known_error": "In our tests of r²SCAN on semiconductors and insulators without moments, the bulk modulus was typically 6% from the measured one (167 crystals), and the shear modulus 4%, mostly too high (57)."}, "notes": ["The constants are the independent ones, in Voigt's notation, with x along a and y in the plane of a and b.", "The first three moduli are a polycrystal's, as Hill's means of Reuss's and Voigt's bounds, and they give the sound speeds and the Debye temperature. The hydrostatic bulk modulus is a single crystal's, in the limit of zero pressure. The minimum conductivity is Cahill's estimate of what vibrations alone would carry in the same solid fully disordered, at high temperature, and isn't the crystal's.", "An elastically stable crystal can still have unstable vibrations.", "The remaining notes are on the crystal's structure and ground state.", "The gap in r²SCAN is typically 20 to 30% too narrow, by our tests."], "values": {"bulk_modulus_GPa": 74.2, "shear_modulus_GPa": 46.1, "young_modulus_GPa": 115, "poisson_ratio": 0.24, "elastically_stable": true, "elastic_constants_GPa": {"C11": 148, "C12": 48.4, "C13": 40.9, "C33": 116, "C44": 43.7}, "density_g_per_cm3": 3.54, "hydrostatic_bulk_modulus_GPa": 73.5, "bulk_modulus_bounds_GPa": [73.5, 74.8], "shear_modulus_bounds_GPa": [45.9, 46.3], "universal_anisotropy_index": 0.06, "bulk_over_shear_modulus": 1.61, "young_moduli_along_x_y_z_GPa": [125, 125, 99.3], "linear_compressibilities_along_x_y_z_per_TPa": [3.86, 3.86, 5.88], "longitudinal_sound_speed_km_per_s": 6.19, "transverse_sound_speed_km_per_s": 3.61, "mean_sound_speed_km_per_s": 4.01, "debye_temperature_K": 451, "minimum_lattice_thermal_conductivity_W_per_m_K": 1.1}, "structure": {"cell": {"a": 3.898, "c": 11.277}, "sites": [["Ca", "2b", "1/3", "2/3", 0], ["Al", "2a", 0, 0, 0.2195], ["As", "2b", "1/3", "2/3", 0.3025], ["O", "2a", 0, 0, 0.0642]], "relaxed_in": "r²SCAN", "starting_structure": "a calculated one from the Alexandria database"}, "ground_state": {"method": "r²SCAN", "program": "dft", "energy_above_hull_meV_per_atom": 44, "magnetic_order": "none"}, "run_times": {"this_property": ["r²SCAN relaxation in a fixed cell for the elastic constants, 3 runs (8 atoms, 192 k-points): from 13 s (3 steps) to 22 s (5 steps) on 4 vCPUs (AMD EPYC), summing to 52 s.", "r²SCAN relaxation in a fixed cell for the elastic constants, 2 runs (8 atoms, 192 k-points): 14 s (4 steps) and 17 s (6 steps) on 16 vCPUs (AMD EPYC).", "Together these used 12 vCPU-minutes."]}}